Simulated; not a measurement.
{"film": "amorphous Sn–Zn oxide (Sn:Zn = 2:1)", "defect": "one H in an oxygen vacancy", "method": "Plane-wave PAW DFT in our DFT code, at the one k-point (¼, ¼, ¼) and at the film's own fixed lattice. r²SCAN found the structures, with the middle of a smooth cutoff at 330 eV in the searches and then at 540 eV. HSE06, DD-PBE0 and HISS are single points at those structures, at 510 eV. DD-PBE0 has 1/ε∞ = 0.261 of exact exchange, by the film's calculated ε∞, and HISS is a double range-separated hybrid. An even number of electrons was relaxed without spin, and then tested for a lower magnetic state in r²SCAN, but in the hybrids only at saddles with a narrow gap. \"HSE06, relaxed\" is no single point, but has each structure converged again in HSE06. At each charge DFT relaxed starting structures about the site, and for a full shell that stayed there a learned potential proposed more. The lowest form at the site was taken, which needn't be the lowest in the cell. Where hops were searched, it then settled, step by step, into any lower minimum that it reaches with its electrons kept, either over less than 0.2 eV or, if that minimum is no hop away, by a way no higher than its lowest hop. Values are for the settled form unless they say otherwise. Only forms with the H on metal were searched, and a hydroxyl beside trapped electrons may lie lower, as one did by 1.1 eV in r²SCAN in a cell of amorphous SnO₂. Further electrons count as the defect's if a metal within 4.2 Å of the H has a good share of them, so their trap may be a new bond beside it. Some starts at −1 moved metals, an O or the H by 1 to 3 Å to make room for one, and how fast such a form arises is unknown. The learned potential followed up only the first round of those starts, and only where that gave a new or lower form. A formation energy has the Fermi level at the conduction edge, counts O from ½O₂ and H from ½H₂ at rest, and has Kumagai and Oba's correction for a charge's images. A level (q/q′) is the Fermi level at which those charges tie. Levels are counted from the same method's conduction edge in the perfect cell, with its atoms at rest, so a negative one is in the gap and a positive one in the band. A hop moves an O or H by over 1.5 Å to another site, or changes what an H is bonded to. It keeps any trapped electrons at every minimum and saddle on its way, and in r²SCAN has a barrier back of at least 0.15 eV. Its barrier is r²SCAN's highest saddle over the start, with no zero-point energy or correction for images. Where it has several, those within 0.1 eV of that one were tested too, and some lower ones, as where its prefactor is large. Its rate adds the waiting time over any of them that lengthens the wait by a quarter or more in some method. An untested one may still be the slowest. A rate is along that one way, and counts no time in any minimum but the start. A hop's end may fall further. A single hop may be undone, so these aren't the activation energies of diffusion. Rates are from harmonic transition-state theory with quantum modes and no thermal expansion, times Skodje and Truhlar's tunnelling factor for a parabolic barrier. A prefactor is one saddle's rate divided by exp(−barrier/kT), so it includes the zero-point energy, which the barrier leaves out. Every method's rate has r²SCAN's prefactor, in which any other mode within 15 cm⁻¹ of zero counts as 15. A site that has no such form, as one that traps nothing, has no value. A hop is a site's lowest of its sort in r²SCAN, even where the defect would sooner ionise. A site has no value where none of that sort was converged, and may have none where its search suggests a lower one, so those that have one needn't be typical. Nor has it one in a method in which the hop is shallow, with a filled level at its start or a counted saddle over the conduction edge or within 0.3 eV of it. Two sites of a cell that give the same values, as where they lead to one form, count once. Each quantity is over the sites that have it in all the methods shown, and a method that lacks over a fifth of its sites isn't shown. Sites are grouped by the metals about the vacant site, the hydroxyl's O or the hydride, and for a level about the O that was taken out.", "film's_making": "The film is modelled by 6 cubic and periodic cells of 152 atoms, with no surface and no hydrogen of their own. They're fully oxidised (Sn at +4, Zn at +2), so no cation dopes them, and they have no carriers. A learned potential cooled each from a melt, at 30 K/ps from 1,900 to 700 K, at no pressure. Its cations began mixed at random, and cells so small can't show whether they would separate. r²SCAN relaxed the cells to zero pressure, though a cube keeps a shear stress, mostly of 1 to 2 GPa, and aged them: it put a vacancy (neutral, and +2) or a proton at each O, or a hydride beside each metal atom, relaxed, undid that and relaxed again, and kept forms that were over 0.04 eV lower with no O–O or metal–metal bond. A wider search can still find lower ones. A sputtered or ALD film isn't made so, and its structure may differ.", "known_errors": {"levels": "A random sample of defects was repeated, across some tens of amorphous oxides of In or Sn with various other cations. At the same structures, 34 r²SCAN levels differed in VASP by 0.03 eV, and 70 formation energies by 0.05 (root mean squares; 2 and 4% of the gap). From each method's conduction edge, 136 levels lay on average 0.53 eV higher in r²SCAN than in the RPA with G₀W₀'s edge, and 0.38 higher in HSE06 (20 and 14% of G₀W₀'s gap). DD-PBE0's and HISS's differed from the RPA's by 2 and 4% of it (root mean squares), though their gaps are 19 and 23% wider. None of those was a one-electron level, or that of a hydroxyl's own search. The following tests are of the same methods in amorphous In–Ga–Zn oxides, and not in this film. At 34 sites r²SCAN's search was repeated with twice the effort and another seed. Of their 60 forms, 49 kept their energy within 0.05 eV. Seven came out lower, by up to 0.4 eV (about 30% of r²SCAN's gap), and four higher, by up to 0.75. Forms in five compositions were relaxed again in cells eight times as large, in r²SCAN at the lower cutoff and with no new search. Some bare vacancies then gave their electrons to the band, and fell by 0.4 to 1.5 eV (30% of r²SCAN's gap or more), so the small cell can hold forms that a film wouldn't. They were all three neutral ones whose filled level lay within 0.3 eV of the conduction edge, three of 13 from there to 0.7, and seven of nine at +1 within 0.6, but none of 13 deeper forms. With electrons kept at the defect, 39 levels moved by 0.05 eV (root mean square; 4% of that gap), and 81 formation energies by 0.06, but 20 others, in which more than five atoms move over 0.5 Å, by 0.18 (15%). Those tests were made before starts that rearrange the film were added at −1. With about twice the starts, that form's energy then stayed within 0.05 eV at 11 of 16 sites, fell at two, by up to 0.7 eV (about half of r²SCAN's gap), and rose at three, by up to 0.5. In cells eight times as large, 20 forms with two electrons trapped beside one H were relaxed again too. Five of the nine whose filled level lay over r²SCAN's conduction edge or within 0.3 eV of it gave them to the band, but none of 11 deeper ones. With their electrons kept, their levels moved by 0.05 eV (root mean square; 3% of r²SCAN's gap).", "hops": "A random sample of defects was repeated, across some tens of amorphous oxides of In or Sn with various other cations. At the same structures, 55 r²SCAN barriers differed in VASP by 0.04 eV (root mean square; 5% of their mean). Against the RPA at the same structures, 227 barriers differed by 14% of their mean in r²SCAN, 8% in HSE06, 7% in DD-PBE0 and 18% in HISS (root mean squares). On average r²SCAN's were 7% lower, and HISS's 7% higher. The following tests are of the same methods in amorphous In–Ga–Zn oxides, and not in this film. At 34 sites r²SCAN's search was repeated with twice the effort and another seed. Of their 50 lowest barriers, 37 stayed within 0.05 eV. The rest moved by a median of 24%, and three several-fold, mostly as the defect began in another form. At the full cutoff and with opposite finite differences, 12 hops' r²SCAN prefactors moved by 0.08 of a decade (root mean square; 20%), but the harmonic approximation itself wasn't tested. Converged again in cells eight times as large, in r²SCAN at the lower cutoff, 61 barriers moved by 0.10 eV (root mean square; 12% of their mean), and most where the defect rearranges the film widely. Nine more had saddles whose filled level lay over r²SCAN's conduction edge or within 0.3 eV of it, and at least four of those ionised. Even with their electrons kept at the defect, the nine fell by 25% on average (17% in HSE06 at those structures), and two by over 75%."}, "lab_check": {"levels": "Nothing that this method gives for defects in this film has been checked against measurements. Against six measured amorphous oxides with Sn or Mg, HSE06's gaps were on average 31% too narrow, and HISS's and DD-PBE0's 12 and 15% off (root mean squares). What follows is of the same method in oxides of In, Ga and Zn alone. We found no measured thermodynamic level or formation energy of this defect in an amorphous film, so those and their trends with composition are unchecked. In crystalline ZnO, r²SCAN makes H on an O site a shallow donor, as is observed. Five of hydrogen's harmonic wavenumbers in crystalline ZnO and In₂O₃ were 5.3% from measured ones in r²SCAN (root mean square, with the stretches' anharmonicity taken out), which just misses our bar of 5%. This defect's two were 8% low and 5% high. HSE06's gap of amorphous InGaZnO₄ is 21% under measured ones, and DD-PBE0's and HISS's are 8 to 9% over.", "hops": "Nothing that this method gives for defects in this film has been checked against measurements. Against six measured amorphous oxides with Sn or Mg, HSE06's gaps were on average 31% too narrow, and HISS's and DD-PBE0's 12 and 15% off (root mean squares). What follows is of the same method in oxides of In, Ga and Zn alone. We found no measured barrier or rate that is known to be this defect's, so these values are unchecked. Models of films' anneals and transistors' drift that were built on like calculations have missed their tests against measurements."}, "density_g/cm³": 6.33, "sites": "6 in 6 cells, each chosen at random, apart from its cell's others", "mean_gap_eV": {"r²SCAN": 1.14, "HSE06": 2.21, "DD-PBE0": 3.02, "HISS": 3.17, "HSE06, relaxed": 2.3}, "sites_that_trap_no_further_electrons_in_r²SCAN,_which_alone_searched_them": 0, "other_sites_by_their_stable_charge_at_the_conduction_edge,_before_any_hop": {"r²SCAN": {"+1": 6}, "HSE06": {"+1": 6}, "DD-PBE0": {"+1": 5, "−1": 1}, "HISS": {"+1": 5, "−1": 1}, "HSE06, relaxed": {"+1": 6}}, "sites_whose_lowest_way_out_found_in_r²SCAN_is_to_ionise,_by_charge": {"+1": 1}, "the level (+1/−1) from the conduction edge, in eV": {"sites": 6, "mean": {"r²SCAN": 0.8, "HSE06": 0.65, "DD-PBE0": 0.31, "HISS": 0.34, "HSE06, relaxed": 0.57}, "standard_deviation": {"r²SCAN": 0.37, "HSE06": 0.39, "DD-PBE0": 0.39, "HISS": 0.44, "HSE06, relaxed": 0.39}, "least": {"r²SCAN": 0.41, "HSE06": 0.27, "DD-PBE0": -0.08, "HISS": -0.08, "HSE06, relaxed": 0.2}, "most": {"r²SCAN": 1.29, "HSE06": 1.14, "DD-PBE0": 0.8, "HISS": 0.9, "HSE06, relaxed": 1.07}, "note": "At 1 of the film's sites the form at charge −1 lies over 1 eV above another trap that its search found, and such sites raise the mean. At 2 of those 6 sites it rests on a form that is shallow in r²SCAN, with a filled level over the conduction edge or within 0.3 eV of it, and half or more of such forms ionised in a larger cell of an In–Ga–Zn oxide."}, "the level (+1/−1) from the conduction edge once each charge has made the most downhill of its lowest few hops, if any, in eV": {"sites": 6, "mean": {"r²SCAN": 1.01, "HSE06": 0.87, "DD-PBE0": 0.52, "HISS": 0.53, "HSE06, relaxed": 0.8}, "standard_deviation": {"r²SCAN": 0.34, "HSE06": 0.36, "DD-PBE0": 0.36, "HISS": 0.36, "HSE06, relaxed": 0.37}, "least": {"r²SCAN": 0.6, "HSE06": 0.4, "DD-PBE0": 0.05, "HISS": 0.01, "HSE06, relaxed": 0.32}, "most": {"r²SCAN": 1.44, "HSE06": 1.27, "DD-PBE0": 0.91, "HISS": 0.9, "HSE06, relaxed": 1.21}, "note": "At 1 of the film's sites the form at charge −1 lies over 1 eV above another trap that its search found, and such sites raise the mean. At 2 of those 6 sites it rests on a form that is shallow in r²SCAN, with a filled level over the conduction edge or within 0.3 eV of it, and half or more of such forms ionised in a larger cell of an In–Ga–Zn oxide."}, "the formation energy at charge +1, in eV": {"sites": 6, "mean": {"r²SCAN": 2.71, "HSE06": 2.68, "DD-PBE0": 3.05, "HISS": 3.28, "HSE06, relaxed": 2.77}, "standard_deviation": {"r²SCAN": 0.42, "HSE06": 0.38, "DD-PBE0": 0.39, "HSE06, relaxed": 0.42}, "least": {"r²SCAN": 2.06, "HSE06": 2.13, "DD-PBE0": 2.49, "HISS": 2.6, "HSE06, relaxed": 2.19}, "most": {"r²SCAN": 3.26, "HSE06": 3.17, "DD-PBE0": 3.53, "HISS": 3.79, "HSE06, relaxed": 3.35}}, "the formation energy at charge −1, in eV": {"sites": 6, "mean": {"r²SCAN": 4.31, "HSE06": 3.98, "DD-PBE0": 3.66, "HISS": 3.96, "HSE06, relaxed": 3.91}, "standard_deviation": {"r²SCAN": 0.71, "HSE06": 0.67, "DD-PBE0": 0.67, "HISS": 0.7, "HSE06, relaxed": 0.68}, "least": {"r²SCAN": 3.36, "HSE06": 3.13, "DD-PBE0": 2.82, "HISS": 3.17, "HSE06, relaxed": 3.02}, "most": {"r²SCAN": 5.16, "HSE06": 4.83, "DD-PBE0": 4.51, "HISS": 4.82, "HSE06, relaxed": 4.77}, "note": "At 1 of the film's sites the form at charge −1 lies over 1 eV above another trap that its search found, and such sites raise the mean. At 2 of those 6 sites it rests on a form that is shallow in r²SCAN, with a filled level over the conduction edge or within 0.3 eV of it, and half or more of such forms ionised in a larger cell of an In–Ga–Zn oxide."}, "the trapped electrons' Kohn–Sham level, where it's the highest filled one, at charge −1, from the conduction edge, in eV": {"sites": 6, "mean": {"r²SCAN": -0.36, "HSE06": -0.98, "DD-PBE0": -1.73, "HISS": -1.57, "HSE06, relaxed": -1.11}, "standard_deviation": {"r²SCAN": 0.37, "HSE06": 0.47, "DD-PBE0": 0.49, "HISS": 0.57, "HSE06, relaxed": 0.4}, "least": {"r²SCAN": -0.8, "HSE06": -1.48, "DD-PBE0": -2.24, "HISS": -2.16, "HSE06, relaxed": -1.6}, "most": {"r²SCAN": 0.23, "HSE06": -0.21, "DD-PBE0": -0.92, "HISS": -0.63, "HSE06, relaxed": -0.47}, "note": "It leaves out any site whose level is buried in the valence band in one of these methods, and so may be too shallow. At 2 of those 6 sites it rests on a form that is shallow in r²SCAN, with a filled level over the conduction edge or within 0.3 eV of it, and half or more of such forms ionised in a larger cell of an In–Ga–Zn oxide."}, "the energy of filling the same site's vacancy from H₂, from charge 0 to +1, for each H and with electrons at the conduction edge, in eV": {"sites": 6, "mean": {"r²SCAN": -0.84, "HSE06": -0.69, "DD-PBE0": -0.37, "HISS": -0.54, "HSE06, relaxed": -0.61}, "standard_deviation": {"r²SCAN": 0.47, "HSE06": 0.48, "DD-PBE0": 0.49, "HISS": 0.6, "HSE06, relaxed": 0.49}, "least": {"r²SCAN": -1.44, "HSE06": -1.21, "DD-PBE0": -0.89, "HISS": -1.05, "HSE06, relaxed": -1.14}, "most": {"r²SCAN": -0.06, "HSE06": 0.17, "DD-PBE0": 0.52, "HISS": 0.57, "HSE06, relaxed": 0.24}}, "the energy of filling the same site's vacancy from H₂, from charge +2 to +1, for each H and with electrons at the conduction edge, in eV": {"sites": 5, "mean": {"r²SCAN": -0.26, "HSE06": -0.38, "DD-PBE0": -0.74, "HISS": -0.83, "HSE06, relaxed": -0.44}, "standard_deviation": {"r²SCAN": 0.31, "HSE06": 0.42, "DD-PBE0": 0.43, "HISS": 0.6, "HSE06, relaxed": 0.41}, "least": {"r²SCAN": -0.59, "HSE06": -0.81, "DD-PBE0": -1.18, "HISS": -1.36, "HSE06, relaxed": -0.85}, "most": {"r²SCAN": 0.16, "HSE06": 0.25, "DD-PBE0": -0.09, "HISS": 0.12, "HSE06, relaxed": 0.17}}, "the barrier of the lowest hop found at charge +1 (from H on metal to a hydroxyl), in eV": {"sites": 6, "mean": {"r²SCAN": 1.06, "HSE06": 1.09, "DD-PBE0": 1.11, "HISS": 1.27, "HSE06, relaxed": 1.08}, "standard_deviation": {"r²SCAN": 0.57, "HSE06": 0.59, "DD-PBE0": 0.59, "HISS": 0.64, "HSE06, relaxed": 0.58}, "least": {"r²SCAN": 0.27, "HSE06": 0.27, "DD-PBE0": 0.29, "HISS": 0.4, "HSE06, relaxed": 0.27}, "most": {"r²SCAN": 1.69, "HSE06": 1.77, "DD-PBE0": 1.8, "HISS": 2.19, "HSE06, relaxed": 1.76}, "note": "In r²SCAN the defect would probably ionise first at 1 of them."}, "log10 of the rate per second of the lowest hop found at charge +1 (from H on metal to a hydroxyl), at 100 °C": {"sites": 6, "mean": {"r²SCAN": 0.0, "HSE06": -0.4, "DD-PBE0": -0.7, "HISS": -2.9, "HSE06, relaxed": -0.3}, "standard_deviation": {"r²SCAN": 7.1, "HSE06": 7.3, "DD-PBE0": 7.2, "HISS": 7.7, "HSE06, relaxed": 7.3}}, "log10 of the rate per second of the lowest hop found at charge +1 (from H on metal to a hydroxyl), at 250 °C": {"sites": 6, "mean": {"r²SCAN": 3.8, "HSE06": 3.5, "DD-PBE0": 3.3, "HISS": 1.7, "HSE06, relaxed": 3.6}, "standard_deviation": {"r²SCAN": 4.9, "HSE06": 5.1, "DD-PBE0": 5.1, "HISS": 5.4, "HSE06, relaxed": 5.1}}, "log10 of the rate per second of the lowest hop found at charge +1 (from H on metal to a hydroxyl), at 400 °C": {"sites": 6, "mean": {"r²SCAN": 6.0, "HSE06": 5.7, "DD-PBE0": 5.5, "HISS": 4.3, "HSE06, relaxed": 5.8}, "standard_deviation": {"r²SCAN": 3.7, "HSE06": 3.8, "DD-PBE0": 3.8, "HISS": 4.1, "HSE06, relaxed": 3.8}}, "the barrier of the lowest hop found at charge +1 (H moves among the metals), in eV": {"sites": 4, "mean": {"r²SCAN": 1.85, "HSE06": 1.92, "DD-PBE0": 1.93, "HISS": 2.05, "HSE06, relaxed": 1.91}, "standard_deviation": {"r²SCAN": 0.45, "HSE06": 0.4, "DD-PBE0": 0.38, "HISS": 0.29, "HSE06, relaxed": 0.4}, "least": {"r²SCAN": 1.2, "HSE06": 1.33, "DD-PBE0": 1.36, "HISS": 1.62, "HSE06, relaxed": 1.33}, "most": {"r²SCAN": 2.17, "HSE06": 2.21, "DD-PBE0": 2.22, "HISS": 2.23, "HSE06, relaxed": 2.18}}, "log10 of the rate per second of the lowest hop found at charge +1 (H moves among the metals), at 100 °C": {"sites": 4, "mean": {"r²SCAN": -12.1, "HSE06": -13.0, "DD-PBE0": -13.2, "HISS": -14.8, "HSE06, relaxed": -13.0}, "standard_deviation": {"r²SCAN": 6.2, "HSE06": 5.4, "DD-PBE0": 5.2, "HISS": 3.9, "HSE06, relaxed": 5.4}}, "log10 of the rate per second of the lowest hop found at charge +1 (H moves among the metals), at 250 °C": {"sites": 4, "mean": {"r²SCAN": -5.0, "HSE06": -5.7, "DD-PBE0": -5.8, "HISS": -6.9, "HSE06, relaxed": -5.6}, "standard_deviation": {"r²SCAN": 4.4, "HSE06": 3.9, "DD-PBE0": 3.7, "HISS": 2.8, "HSE06, relaxed": 3.9}}, "log10 of the rate per second of the lowest hop found at charge +1 (H moves among the metals), at 400 °C": {"sites": 4, "mean": {"r²SCAN": -1.1, "HSE06": -1.6, "DD-PBE0": -1.7, "HISS": -2.6, "HSE06, relaxed": -1.5}, "standard_deviation": {"r²SCAN": 3.5, "HSE06": 3.0, "DD-PBE0": 2.9, "HISS": 2.1, "HSE06, relaxed": 3.0}}}